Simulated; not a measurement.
{"formula": "CaMg14TiO16", "space_group": "P4/mmm", "property": "magnetic ground state among collinear orders", "method": {"name": "r²SCAN+U (U = 1.4 eV on Ti)", "program": "dft", "known_error": "On oxides and halides with a U in our tests, it told rightly whether a magnet has a net moment or is an antiferromagnet in 158 of 184, missed measured ordered moments by 0.3 μB on average, and gave an order to 10 of 11 that really have none. Its competing phases and elements may have used any of our builds. Put on one zero, their energies agreed within 0.13 meV per atom in nine of ten, but about one magnetic run in fifty ended in another state."}, "notes": ["The moments are spins alone, and a site's is that within a sphere whose radius is about 0.4 of its atom's shortest bond.", "In our tests on oxides, the gap in r²SCAN with a U missed measured ones by 0.5 eV on average, and was about as often too wide as too narrow."], "caution": "Some of these results are doubtful; see the notes after them.", "values": {"magnetic_order": "antiferromagnetic", "kind_of_order_is_decided_in_this_method": true, "net_moment_μB_per_formula_unit": 0.0, "site_moments_μB": {"Ti": [1.32, -1.32]}, "list_of_orders": [{"order": "the ground state's order (spins opposed in all of the Ti–Ti pairs at 4.29 Å and half at 8.53 Å)", "energy_meV_per_magnetic_atom": -28}, {"order": "spins opposed in all of the Ti–Ti pairs at 4.29 Å and none at 8.53 Å", "energy_meV_per_magnetic_atom": -28}, {"order": "spins opposed in all of the Ti–Ti pairs at 4.29 Å and all at 8.53 Å", "energy_meV_per_magnetic_atom": -28}, {"order": "parallel spins", "energy_meV_per_magnetic_atom": 0}]}, "structure": {"cell": {"a": 8.531, "c": 4.286}, "sites": [["Ca", "1a", 0, 0, 0], ["Mg", "2f", 0, 0.5, 0], ["Mg", "4j", 0.2522, 0.2522, 0], ["Mg", "4m", 0.2557, 0, 0.5], ["Mg", "4o", 0.2478, 0.5, 0.5], ["Ti", "1c", 0.5, 0.5, 0], ["O", "1b", 0, 0, 0.5], ["O", "1d", 0.5, 0.5, 0.5], ["O", "2e", 0, 0.5, 0.5], ["O", "4k", 0.2504, 0.2504, 0.5], ["O", "4l", 0.2628, 0, 0], ["O", "4n", 0.2444, 0.5, 0]], "relaxed_in": "r²SCAN+U (U = 1.4 eV on Ti)", "starting_structure": "a calculated one from the Materials Project"}, "ground_state": {"method": "r²SCAN+U", "program": "dft", "energy_above_hull_meV_per_atom": 67}, "notes_on_the_results": {"notes": ["By their coarse meshes of k-points, the list's energies can be several meV off.", "The lowest calculated mixture of competing phases rests on the fitted energy of Ti, with which that metal's compounds are usually off by 0.1 eV for each of its atoms, and seldom by over 0.3. Alloys and other metal-rich compounds of Ti are left out in r²SCAN+U, and one of them might lower the mixture.", "Spins are opposed in all of the Ti–Ti pairs at 4.29 Å. The spins form alternating (101) layers, 3.8 Å apart. The pairs that O bridges at over 140° are Ti–O–Ti at 4.29 Å (180°), all opposed.", "This is the lowest state found from seven collinear starts. The list's distances and energies, per Ti, are from rougher runs with fewer k-points, on the structure relaxed from parallel spins. With the two compared states relaxed and with the full k-points, this state lies 28 meV per Ti below parallel spins. The list leaves out further states, from 0.0 up.", "The electrons with a U may settle in several states, and this is the lowest that a search found in this cell. The orbitals with a U have less symmetry than the starting structure, and the atoms were free to follow. A run that starts from free atoms' orbitals, with high parallel spins, ends instead in a metal. That lies 7 meV per atom above the lowest state that a search of the orbitals finds, with both on a starting guess that a learned potential had relaxed and DFT hadn't."]}}